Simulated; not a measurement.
{"formula": "CaLa2Mg3", "space_group": "P4/mmm", "property": "dilute substitutional solute", "of": {"solute": "Cu"}, "method": {"name": "r²SCAN supercell, relaxed in a fixed cell and corrected for its strain", "program": "dft", "known_error": "In pure non-magnetic metals, plain r²SCAN missed 22 measured heats of solution by 0.13 eV on average and up to 0.5, 32 changes of volume by 0.6 Å³ and up to 3.8, with transition metals' the worst, and 18 bindings with a vacancy by 0.07 eV and up to 0.2, and all three heats at saturation were 0.3 to 0.7 eV too high; no compound was checked."}, "notes": ["One atom of Cu took the place of one of Mg or Ca or La in a supercell of 48 atoms that repeats every 11.3 Å, and the atoms were relaxed in the fixed cell. Each of four unlike sites was calculated.", "An element's sites are numbered in the order in which the structure lists them."], "values": {"replaces": "Mg", "site": ["Mg", "2h", 0.5, 0.5, 0.1674], "heat_of_solution_from_its_element_eV": 0.02, "chemical_potential_of_the_replaced_atom_for_that_heat_from_its_element_eV": -0.23, "heat_of_solution_at_saturation_eV": 0.33, "change_of_volume_Å3_per_solute_atom": -18.6}, "structure": {"cell": {"a": 3.988, "c": 11.915}, "sites": [["Ca", "1a", 0, 0, 0], ["La", "2g", 0, 0, 0.3376], ["Mg", "1d", 0.5, 0.5, 0.5], ["Mg", "2h", 0.5, 0.5, 0.1674]], "relaxed_in": "r²SCAN", "starting_structure": "a calculated one from the Alexandria database"}, "ground_state": {"method": "r²SCAN", "program": "dft", "energy_above_hull_meV_per_atom": 14, "magnetic_order": "none"}, "notes_on_the_results": {"notes": ["Its heat of solution on Mg2 is 0.02 eV, counted from fcc Cu (space group Fm-3m). That is for the growth of the host that favours the solute most, with a chemical potential, counted from the element at 0 K, of −0.23 eV for Mg, in equilibrium with elemental Ca, solid LaMg from the Materials Project and solid CaLaMg₂ from the Materials Project. The heat would be 0.16 eV on Mg1, 1.34 eV on Ca and 1.44 eV on La, in the growth that favours each. At saturation the heat on Mg2 is 0.33 eV, with chemical potentials, counted from the elements at 0 K, of −0.30 eV for Cu and −0.23 eV for Mg, in equilibrium with elemental Ca, solid LaMg from the Materials Project, solid CaLaMg₂ from the Materials Project and solid La₂MgCu₂ from the Materials Project. The higher the heat at saturation, the less dissolves.", "With the Cu on Mg2, relaxing moves the nearest atoms: 4 Ca by 0.17 Å inwards; 4 La by 0.18 Å inwards; 6 Mg by 0.11 Å outwards on average. The Cu ends 0.25 Å off the site, and as nearest neighbours has 4 La at 3.15 Å, 4 Ca at 3.44 Å and 6 Mg at 3.89 to 4.40 Å. By the cell's stress and the host's bulk modulus, each atom of Cu would shrink the crystal by 18.6 Å³, or 59% of a mean atom's volume. For the fixed cell's strain, 0.01 eV has been taken off its energy there. The Cu itself has next to no moment. The cell has a net moment of 0.26 μB. The host's largest moments, up to 0.12 μB, are on 4 La at 6.5 Å, 4 La at 6.6 Å and 4 La at 8.6 Å from the solute's site. The heat is that of this magnetic state, though a real metal may screen such moments, and the functional may overstate them.", "On Mg1 the Cu would change the volume by −17.9 Å³, and has 8 La at 3.26 Å and 6 Mg at 4.07 to 4.13 Å. On Ca it would change the volume by −36.3 Å³, and has 8 Mg at 2.98 Å, 4 Ca at 4.07 Å and 2 La at 4.14 Å. On La it would change the volume by −30.3 Å³, and has 8 Mg at 2.93 to 3.00 Å, 5 La at 3.88 to 4.05 Å and 1 Ca at 4.29 Å.", "No site between the atoms was calculated. Each cell was relaxed again after the Cu had been pushed 0.3 Å off its place, so that no symmetry could hold it. That gained no more than 0.02 eV. A lower form may still have been missed. Zero-point motion and the entropy of vibrations are left out."]}, "run_times": {"this_property": ["Choice of a supercell: 2 s on 16 vCPUs (Intel Xeon).", "r²SCAN single point, 3 runs (6 atoms, 1,000 k-points): 19 to 25 s each on 4 vCPUs (Intel Xeon), summing to 69 s.", "r²SCAN single point, 8 runs (48 atoms): from 74 s (3×3×3 k-mesh, spin-polarised) to 12 min (5×5×5 k-mesh, spin-polarised) on 16 vCPUs (Intel Xeon), summing to 35 min.", "r²SCAN relaxation in a fixed cell, 14 runs (48 atoms, 3×3×3 k-mesh): from 27 s (4 steps) to 11 min (spin-polarised, 6 steps) on 16 vCPUs (Intel Xeon), summing to 45 min.", "Together these used 22 vCPU-hours.", "Its runs, timed or not, include those on the perfect crystal, but not any shared ones behind its elements' energies and its competing phases."]}}